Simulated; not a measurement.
{"material": "amorphous Bi₅₉La₄₁ oxide", "family": "optical oxide films and glasses", "design": {"base": "Bi", "second": "La", "second_percent": 41, "third": null, "third_percent": 0, "fourth": null, "fourth_percent": 0}, "nominal_atomic_percent": {"Bi": 23.6, "La": 16.4, "O": 60.0}, "method": "One cell of this glass, which learned potentials quenched from the melt and DFT then relaxed. One cell's values scatter about the glass's. Springs kept the hot anions from pairing. So fast a quench leaves more disorder than a real glass has, and the composition may really crystallise or unmix. VASP then calculated the cells in r²SCAN+rVV10 at one k-point, without spin. A cell counts as relaxed if no force is over 0.15 eV/Å. A learned potential proposes how the ions follow a strain or a field, and directions in which it slides are pinned. That can leave one cell's modulus a fifth too high. The moduli are Voigt's averages, an upper bound. Neighbours are counted within 1.32 times the cation's usual distance to its three nearest anions, and their means are over the cations. The mean bond length averages each kind of bond's median. The formation energy is from the elements' crystals and molecules, whose runs had their own cutoff and k-meshes, with no correction. The electrons' responses are plain r²SCAN's. The spectrum is of independent electrons on a finer mesh, with the empty bands raised by HSE06's shift. Tauc's line is fitted where α is 30,000 to 200,000 per cm, and no gap is given where it ends well below the cells' lowest transitions. The index is at 633 nm, from ε∞ in a finite field, with that spectrum's dispersion.", "check_against_measurements": {"summary": "Against measurements on dense films and bulk glasses of oxides and oxynitrides, this method's mean error, and its root-mean-square error in a change, were: density 1% low and 5% (45 cases); Young's modulus 18% low and 21% (29 cases); index 1% high and 3% (34 cases); dielectric constant κ 3% low and 37% (76 cases); Tauc gap 13% low and 23% (31 cases, and 1 with no value). Over amorphous materials of all sorts, they were 1% high and 2% for 50 bond lengths, and 1% high and 13% for 53 coordination numbers. No formation energy or thermal conductivity was compared.", "properties": {"density": {"bar": "met", "least_change_taken_as_resolved": "12%"}, "Young's modulus": {"bar": "missed, with an error in a change of 21% (23% among films), against a bar of 11% and 64% for predicting no change", "least_change_taken_as_resolved": "26%"}, "refractive index": {"bar": "missed, with an error in a change of 4.1% among films, against a bar of 3.5% and 19% for predicting no change", "least_change_taken_as_resolved": "7%"}, "dielectric constant κ": {"bar": "missed, with an error in a change of 37% (45% among films), against a bar of 15% and 90% for predicting no change", "least_change_taken_as_resolved": "57%"}, "Tauc gap": {"bar": "missed, with an error in a change of 23%, against a bar of 9% and 39% for predicting no change", "least_change_taken_as_resolved": "26%"}, "mean bond length": {"bar": "missed, with an error in a change of 2.7% among films, against a bar of 2% and 22% for predicting no change", "least_change_taken_as_resolved": "4%"}, "mean coordination number": {"bar": "missed, with an error in a change of 13% (15% among films), against a bar of 10% and 69% for predicting no change", "least_change_taken_as_resolved": "17%"}}}, "atoms_in_the_cell": {"Bi": 24, "La": 16, "O": 60}, "density_g_per_cm3": 7.232, "youngs_modulus_gpa": 54.573, "mean_coordination": 5.55, "mean_bond_length_angstrom": 2.359, "formation_energy_ev_per_atom": -2.262, "bulk_modulus_gpa": 43.767, "shear_modulus_gpa": 21.117, "failures": [], "structure_from_the_learned_potential": {"cubic_cell_side_angstrom": 12.568, "positions_angstrom": {"Bi": [[7.094, 10.767, 1.143], [8.862, 3.622, 5.154], [9.89, 12.159, 11.602], [1.331, 7.111, 8.311], [11.355, 9.055, 6.313], [5.837, 2.117, 0.901], [6.109, 6.941, 8.063], [2.007, 2.942, 12.065], [6.583, 12.058, 10.04], [4.659, 5.94, 11.793], [5.512, 4.63, 3.557], [2.361, 1.405, 2.945], [11.697, 0.493, 5.551], [10.213, 3.129, 11.367], [8.582, 9.773, 8.466], [0.262, 3.653, 6.328], [1.7, 4.718, 2.583], [7.802, 0.521, 4.188], [10.279, 8.302, 1.154], [10.901, 11.26, 2.549], [3.572, 0.843, 9.648], [4.968, 9.424, 6.135], [5.378, 7.955, 1.879], [6.848, 3.612, 10.158]], "La": [[12.197, 5.688, 11.737], [8.497, 5.199, 1.394], [1.235, 11.838, 0.356], [1.356, 10.548, 3.881], [2.009, 11.078, 7.549], [2.524, 7.347, 4.667], [11.374, 6.203, 4.279], [9.864, 5.849, 8.238], [11.166, 2.295, 2.227], [0.025, 0.833, 9.523], [3.77, 9.201, 10.444], [9.065, 1.55, 8.126], [1.549, 8.191, 0.915], [7.665, 8.14, 11.278], [12.261, 9.514, 10.266], [7.791, 7.57, 4.563]], "O": [[7.347, 12.201, 11.965], [8.586, 3.857, 8.713], [9.334, 6.878, 12.531], [4.512, 8.432, 7.959], [3.575, 5.659, 2.995], [9.58, 6.942, 2.824], [8.387, 11.898, 8.956], [9.682, 0.686, 3.316], [12.309, 2.423, 4.675], [1.15, 1.921, 1.214], [5.371, 7.182, 10.227], [1.211, 6.595, 10.261], [0.563, 6.466, 2.539], [10.288, 1.011, 10.065], [10.84, 5.158, 10.059], [7.697, 5.319, 5.235], [8.711, 9.72, 0.336], [5.82, 9.502, 0.099], [10.301, 1.307, 0.305], [8.022, 7.254, 9.018], [1.9, 9.89, 11.808], [1.061, 5.129, 4.962], [11.081, 4.806, 6.318], [1.049, 12.178, 5.63], [3.967, 2.337, 1.931], [1.699, 4.944, 0.416], [2.088, 0.885, 8.244], [0.177, 3.012, 11.078], [9.974, 7.584, 5.766], [12.021, 11.663, 11.42], [5.195, 2.753, 11.644], [8.06, 3.682, 11.886], [3.724, 11.343, 9.362], [8.571, 0.715, 6.047], [6.559, 6.313, 2.936], [1.824, 9.028, 8.963], [2.646, 12.036, 2.36], [10.711, 4.173, 0.668], [6.346, 6.683, 0.274], [6.96, 8.406, 6.696], [6.863, 9.809, 9.726], [4.879, 7.726, 4.958], [9.822, 9.412, 10.107], [11.991, 7.999, 12.303], [7.068, 1.661, 9.522], [12.349, 0.152, 2.748], [11.545, 1.633, 7.419], [2.11, 0.671, 11.132], [0.018, 11.225, 8.63], [2.714, 9.571, 5.762], [11.341, 10.51, 4.419], [11.878, 7.733, 8.18], [0.22, 8.085, 5.167], [7.343, 2.558, 4.008], [9.89, 4.112, 3.392], [3.576, 7.591, 12.366], [6.246, 4.03, 1.663], [2.527, 8.74, 2.914], [0.177, 10.141, 1.796], [6.972, 9.094, 2.746]]}}, "structure_relaxed_by_dft": {"cubic_cell_side_angstrom": 12.347, "positions_angstrom": {"Bi": [[6.828, 10.576, 1.149], [8.958, 3.565, 5.172], [9.723, 11.698, 11.281], [1.397, 6.861, 8.343], [11.285, 9.082, 6.287], [6.032, 2.078, 0.575], [5.995, 6.755, 7.935], [1.946, 2.967, 11.794], [6.421, 11.731, 10.006], [4.726, 5.765, 11.776], [5.188, 4.071, 3.342], [2.424, 1.32, 2.994], [11.626, 0.365, 5.286], [9.784, 3.22, 10.803], [8.438, 9.508, 8.231], [0.273, 3.464, 6.318], [1.512, 4.656, 2.601], [7.428, 0.796, 3.901], [10.146, 8.218, 1.252], [10.523, 11.239, 2.453], [3.561, 0.987, 9.368], [4.971, 9.39, 6.05], [5.185, 7.558, 2.313], [6.457, 3.4, 9.702]], "La": [[11.785, 5.603, 11.747], [8.289, 5.132, 1.532], [1.08, 11.713, 0.274], [1.285, 10.278, 3.735], [2.044, 10.939, 7.372], [2.56, 7.185, 4.758], [11.203, 6.209, 4.273], [9.719, 5.865, 7.927], [11.048, 2.303, 2.165], [12.338, 0.862, 9.275], [3.854, 9.08, 10.326], [8.816, 1.351, 7.875], [1.578, 7.937, 0.798], [7.583, 8.002, 11.123], [12.113, 9.234, 10.037], [7.704, 7.39, 4.604]], "O": [[7.409, 12.223, 11.87], [8.45, 3.609, 8.756], [9.278, 6.7, 0.048], [4.377, 8.198, 7.72], [3.427, 5.575, 2.901], [9.303, 6.858, 2.899], [8.245, 11.62, 8.87], [9.444, 0.927, 3.355], [12.192, 2.431, 4.531], [1.213, 1.926, 1.239], [5.352, 6.94, 10.062], [1.13, 6.656, 10.352], [0.178, 6.3, 2.256], [10.028, 1.055, 9.949], [10.575, 5.081, 9.904], [8.109, 5.368, 5.82], [8.585, 9.623, 0.4], [5.735, 9.66, 11.992], [10.659, 0.363, 0.708], [7.932, 7.119, 8.848], [1.925, 9.729, 11.605], [1.108, 5.206, 4.831], [10.897, 4.676, 6.177], [1.277, 12.036, 5.375], [4.246, 2.145, 2.203], [1.628, 4.96, 0.404], [1.999, 0.989, 7.968], [0.049, 3.007, 10.902], [9.846, 7.607, 5.79], [11.9, 11.391, 10.893], [4.896, 2.367, 11.227], [7.516, 3.357, 11.575], [3.793, 11.23, 9.115], [7.889, 0.751, 5.875], [6.426, 5.922, 3.186], [1.847, 8.866, 8.74], [2.584, 11.755, 2.252], [10.259, 3.917, 0.592], [6.378, 6.634, 0.426], [6.879, 8.318, 6.662], [6.673, 9.541, 9.416], [4.977, 7.723, 4.729], [9.637, 9.192, 9.969], [11.727, 7.967, 12.083], [6.641, 1.47, 8.983], [12.091, 0.181, 3.081], [11.285, 1.934, 7.307], [2.057, 0.755, 10.864], [12.287, 11.077, 8.146], [2.798, 9.479, 5.607], [11.136, 10.438, 4.516], [11.726, 7.426, 8.065], [0.335, 8.083, 5.044], [7.223, 2.921, 3.783], [9.861, 4.164, 3.377], [3.664, 7.469, 12.246], [5.907, 4.08, 1.359], [2.471, 8.42, 2.871], [12.321, 10.088, 1.694], [6.794, 8.925, 2.72]]}}, "run_times": ["melt and quench on the learned potential PET-MAD-S 1.6 (with VASP's single points, to correct its pressure), 6 runs (100 atoms): 11,305 to 23,577 s each on 4 vCPUs (AMD EPYC).", "r²SCAN+rVV10 relaxation in VASP, 6 runs (100 atoms): 1,705 to 6,920 s each on 16 vCPUs (AMD EPYC, Intel Xeon).", "r²SCAN response to a field in VASP, 3 runs (100 atoms): 1,840 to 7,085 s each on 16 vCPUs (AMD EPYC, Intel Xeon).", "a step, with no result: 7,970 s on 16 vCPUs (AMD EPYC).", "r²SCAN+rVV10 force constants in VASP, 3 runs (100 atoms): 1,109 to 1,415 s each on 16 vCPUs (AMD EPYC).", "r²SCAN+rVV10 elastic constants in VASP, 5 runs (100 atoms): 1,072 to 3,132 s each on 16 vCPUs (AMD EPYC, Intel Xeon).", "HSE06 levels in VASP, 3 runs (100 atoms): 291 to 536 s each on 16 vCPUs (AMD EPYC, Intel Xeon).", "r²SCAN optical spectrum in VASP, 3 runs (100 atoms): 1,408 to 2,041 s each on 16 vCPUs (AMD EPYC, Intel Xeon)."]}